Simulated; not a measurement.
{"formula": "Y2RuGa", "space_group": "P4/mmm", "property": "orbital make-up of the electronic states", "method": {"name": "r²SCAN, with Löwdin's projections of the states", "program": "our DFT code", "known_error": "In our tests on 61 crystals, our DFT code and VASP agreed within 0.05 eV on a centre and 1 point on a share nine times in ten, but another choice of orbitals often changes a share by 10 to 60% of itself, and typically moves a centre by 0.1 eV, or by 0.3 for an early metal's d and 0.7 for a metal's p."}, "notes": ["Our DFT code projects the states on free atoms' orbitals, made orthogonal by Löwdin's method, and our own script averages over energy, so counts and shares are approximate.", "A shell's centre is the mean energy of the middle 80% of its filled states, over all its element's atoms, and its marks are the means around their 10% and 90% points. Its count includes its share of the bonds, so a formally empty shell has one too.", "Energies are from the Fermi level, and states are counted down to −12 eV, or −17 for Y 4d, Ga 4s and Ga 4p. A shell may have gaps between its marks, so its centre is a mean and needn't be a level. Weight in a distant band can pull a mark far out, and the centre too.", "Densities of states are of both spins, and are converged to about 5%, except beside narrow peaks and in dips. Those at the Fermi level are averaged over about 0.1 eV, so beside a steep edge they take in its tail.", "The rest of the states lies in shells that aren't named, such as most elements' outer s, or in no orbital, as between the atoms. Most metals' empty p shells aren't projected on, so their neighbours' counts and shares take in part of that weight.", "The d shell of Y is wide enough to take in part of the neighbours' states, so its weight in the filled states and at the Fermi level can be too high."], "caution": "The crystal's structure or ground state is in some doubt; see the notes after the results.", "structure": {"cell": {"a": 4.882, "c": 3.534}, "sites": [["Y", "2e", 0, 0.5, 0.5], ["Ru", "1a", 0, 0, 0], ["Ga", "1c", 0.5, 0.5, 0]], "relaxed_in": "r²SCAN", "starting_structure": "a calculated one from the Alexandria database"}, "values": {"filled_shells": {"Y 4d": {"electrons_per_atom": 2.1, "centre_eV": -1.92, "lower_mark_eV": -4.8, "upper_mark_eV": -0.4}, "Ru 4d": {"electrons_per_atom": 7.4, "centre_eV": -1.6, "lower_mark_eV": -2.6, "upper_mark_eV": -0.8}, "Ga 4s": {"electrons_per_atom": 1.2, "centre_eV": -6.46, "lower_mark_eV": -7.3, "upper_mark_eV": -4.0}, "Ga 4p": {"electrons_per_atom": 2.3, "centre_eV": -1.96, "lower_mark_eV": -3.7, "upper_mark_eV": -0.4}}, "states_at_the_fermi_level_per_eV_per_atom": 0.43, "mean_states_per_eV_per_atom_in_ranges_from_the_fermi_level": {"−1.5 to 0 eV": 1.09, "−0.3 to 0 eV": 0.56, "0 to 0.3 eV": 0.4, "0 to 1.5 eV": 0.5}, "shares_at_the_fermi_level_percent": {"Y 4d": 45, "Ru 4d": 21, "Ga 4p": 20, "Ga 4s": 1, "the rest": 13}, "states_at_the_fermi_level_per_eV_per_atom_of_its_element": {"Y 4d": 0.39, "Ru 4d": 0.36, "Ga 4s": 0.019, "Ga 4p": 0.34}}, "ground_state": {"method": "r²SCAN", "program": "our DFT code", "energy_above_hull_meV_per_atom": 83, "magnetic_order": "none"}, "notes_on_the_results": {"notes": ["Within 1.5 eV of the Fermi level the density of states, per eV and atom and averaged over about 0.1 eV, is highest (2.29) at −1.45 eV. It stays above half of that from −1.93 to −0.98 eV, which reaches beyond those 1.5 eV. Within 1.5 eV of the Fermi level it is lowest (0.40) at +0.10 eV.", "The remaining notes are on the crystal's structure and ground state.", "Another structure of this formula, one built by analogy with a form of Ho₂RuGa, in space group P4/mmm too but with its atoms arranged differently, lies 42 meV per atom below the crystal."]}, "run_times": {"this_property": ["Our DFT code, r²SCAN single point with density of states (4 atoms, 490 k-points, 3,724-point k-mesh for the density of states): 29 s on 4 vCPUs (Intel Xeon)."]}}